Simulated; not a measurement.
{"formula": "Li2PbGeSe4", "space_group": "Cm", "property": "effective masses", "method": {"name": "r²SCAN without spin–orbit coupling or phonons, as the bare bands' conductivity masses, averaged over each edge's carriers at 300 K", "program": "The DFT code and BoltzTraP2 26.3.1", "known_error": "Without spin–orbit coupling, masses in compounds of Tl, Pb, Bi, Po or At can be far off, and in our tests on two lead chalcogenides were about four times the measured ones or more."}, "notes": ["A carrier's mass is the harmonic mean over directions.", "The distance to the next band is the least at one k-point, among the states within 0.1 eV of the edge.", "Spin–orbit coupling on its heavy atoms can change the masses markedly.", "Coordinates of k are in the reciprocal axes of the conventional cell.", "The remaining notes are on the crystal's structure and ground state.", "Without spin–orbit coupling, the gap in r²SCAN of a compound of Pb, Bi or Po can be far wider than the real one, as it is in PbTe and Bi₂Te₃.", "With spin–orbit coupling a gap in r²SCAN is usually too narrow, so it needn't be nearer the real one than the gap without."], "values": {"electron_mass_mₑ": 0.39, "electron_masses_by_direction_mₑ": {"along c": 0.19, "along b": 0.7, "normal to the bc plane": 0.98}, "electron_density_of_states_mass_mₑ": 0.76, "effective_density_of_conduction_states_at_300_K_per_cm3": 1.7e+19, "conduction_bottom_at": "near k = (0.56, 0, −0.57)", "distance_to_the_next_conduction_band_eV": 0.7, "hole_mass_mₑ": 0.73, "hole_masses_by_direction_mₑ": {"along b": 0.57, "at 9° from the normal to the ab plane": 0.63, "at 9° from a": 1.3}, "hole_density_of_states_mass_mₑ": 0.94, "effective_density_of_valence_states_at_300_K_per_cm3": 2.3e+19, "valence_top_at": "zone-boundary point k = (1, 0, −0.5)", "distance_to_the_next_valence_band_eV": 0.19}, "structure": {"cell": {"a": 8.241, "b": 9.706, "c": 6.35, "beta": 129.83}, "sites": [["Li", "4b", 0, 0.2494, 0], ["Pb", "2a", 0.0315, 0, 0.5395], ["Ge", "2a", 0.4948, 0, 0.4884], ["Se", "2a", 0.1362, 0, 0.0839], ["Se", "2a", 0.5135, 0, 0.8754], ["Se", "4b", 0.1625, 0.3003, 0.5002]], "relaxed_in": "r²SCAN", "starting_structure": "a calculated one from the Open Quantum Materials Database"}, "ground_state": {"method": "r²SCAN", "program": "dft", "energy_above_hull_meV_per_atom": 0, "magnetic_order": "none"}, "run_times": {"this_property": ["r²SCAN single point with band energies, 2 runs (8 atoms, 60 k-points): 15 s (bands at 1 k-point) and 36 s (bands at 88 k-points) on 4 vCPUs (Intel Xeon).", "r²SCAN single point with band energies, 4 runs (8 atoms, 60 k-points): from 8 s (bands at 265 k-points) to 39 s (bands at 320 k-points) on 16 vCPUs, summing to 98 s.", "BoltzTraP2, band interpolation and Boltzmann transport (8 atoms, 5 bands, 600 irreducible k-points): 7 s on 4 vCPUs (Intel Xeon).", "Together these used 30 vCPU-minutes."]}}